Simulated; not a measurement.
{"material": "amorphous Ge₂₈Si₂₁Ga₂₀Te₃₁", "family": "selector and phase-change alloys", "design": {"base": "Ge", "second": "Si", "second_percent": 21, "third": "Te", "third_percent": 31, "fourth": "Ga", "fourth_percent": 20}, "nominal_atomic_percent": {"Ga": 20.0, "Ge": 28.0, "Si": 21.0, "Te": 31.0}, "method": "One cell of this glass, which learned potentials quenched from the melt and DFT then relaxed. One cell's values scatter about the glass's. The melts were cooled under a load, which was chosen to bring six trial glasses near their measured densities. So fast a quench leaves more disorder than a real glass has, and the composition may really crystallise or unmix. The cells were relaxed in r²SCAN+rVV10 at one k-point, without spin, first by VASP and then more tightly by our DFT code, which moved this cell's atoms by up to 0.04 Å. The density, the neighbours, the spectrum and HSE06's levels are our DFT code's, of the cells as it left them. The moduli, the formation energy and any dielectric constant are VASP's, of the cells as VASP had left them. A cell counts as relaxed if no force is over 0.15 eV/Å. A learned potential proposes how the ions follow a strain or a field, and directions in which it slides are pinned. That can leave one cell's modulus a fifth too high. The moduli are Voigt's averages, an upper bound. Neighbours are counted within 0.4 Å of the sum of their covalent radii but not across four-membered rings, and their means are over the atoms. The mean bond length averages each kind of bond's median. The formation energy is from the elements' crystals and molecules, whose runs had their own cutoff and k-meshes, with no correction. The electrons' responses are plain r²SCAN's. The spectrum is our DFT code's, of independent electrons on a 2×2×2 mesh, with the empty bands raised by HSE06's shift. Tauc's line is fitted where α is 100,000 to 400,000 per cm. The index is at 1550 nm, from that spectrum alone. The index leaves out the defects' absorption, below the Tauc gap or under 0.25 eV in r²SCAN. From that cut up to the foot of the range of Tauc's fit, or to 0.2 eV above the cut if that is higher, ε₂ is capped by a curve of Tauc's form, (1 − cut/E)², which is scaled to meet the spectrum there, so that ε₂ falls to zero with no step. That shape is a choice. The cut, and the share of ε₂ that the cap keeps, are the whole glass's. A nearly gapless cell's index can be a fifth from the others'. In plain r²SCAN this cell's gap is 0.28 eV at Γ, but 0.02 eV on the spectrum's mesh, so a gap at Γ overstates its band gap.", "check_against_measurements": {"summary": "Against measurements on chalcogenide films and glasses, this method's mean error, and its root-mean-square error in a change, were: density 3% low and 4% (32 cases, and 1 with no value); Young's modulus 14% low and 20% (32 cases); index 7% high and 11% (18 cases); dielectric constant κ 4% high and 24% (8 cases, and 2 with no value); Tauc gap 22% low and 29% (27 cases). Over amorphous materials of all sorts, they were 1% high and 2% for 50 bond lengths, and 1% high and 13% for 53 coordination numbers. Between like materials the Tauc gap did no better than predicting no change. There were too few cases to judge dielectric constant κ. No formation energy or thermal conductivity was compared. The check didn't have the cap on the spectrum, or our DFT code's relaxation, spectra and levels, so the errors with those are untested.", "properties": {"density": {"bar": "met", "least_change_taken_as_resolved": "10%"}, "Young's modulus": {"bar": "missed, with an error in a change of 20%, against a bar of 13% and 44% for predicting no change", "least_change_taken_as_resolved": "22%"}, "refractive index": {"bar": "missed, with an error in a change of 11%, against a bar of 3.5% and 22% for predicting no change", "least_change_taken_as_resolved": "13%"}, "mean bond length": {"bar": "missed, with an error in a change of 2.7% among films, against a bar of 2% and 22% for predicting no change", "least_change_taken_as_resolved": "4%"}, "mean coordination number": {"bar": "missed, with an error in a change of 13% (15% among films), against a bar of 10% and 69% for predicting no change", "least_change_taken_as_resolved": "17%"}}, "failed": {"Tauc gap, between like materials": "an error in a change of 29%, against a bar of 9% and 24% for predicting no change"}}, "atoms_in_the_cell": {"Ga": 20, "Ge": 28, "Si": 21, "Te": 31}, "density_g_per_cm3": 5.018, "youngs_modulus_gpa": null, "mean_coordination": 3.5, "mean_bond_length_angstrom": 2.532, "formation_energy_ev_per_atom": -0.003, "refractive_index": 4.169, "tauc_gap_ev": null, "bulk_modulus_gpa": null, "shear_modulus_gpa": null, "hse06_gap_between_levels_at_gamma_ev": 0.374, "failures": ["It gave no response to a field. As VASP had left it, its gap in r²SCAN is under 0.25 eV, which is too narrow for a finite field."], "structure_from_the_learned_potential": {"cubic_cell_side_angstrom": 13.816, "positions_angstrom": {"Ga": [[12.946, 11.045, 3.62], [5.789, 13.409, 11.285], [11.304, 6.464, 4.381], [4.825, 10.638, 5.539], [9.784, 6.545, 8.76], [7.625, 7.975, 11.713], [12.494, 8.012, 5.752], [8.014, 0.641, 11.289], [11.323, 7.865, 13.053], [5.243, 5.368, 3.744], [9.112, 11.179, 0.009], [8.094, 8.527, 5.761], [3.27, 0.388, 8.651], [7.113, 13.018, 7.788], [4.346, 2.19, 4.36], [13.597, 6.522, 9.592], [9.511, 4.455, 12.419], [9.64, 1.41, 7.628], [1.952, 7.104, 6.915], [13.303, 2.414, 6.531]], "Ge": [[1.14, 12.846, 8.567], [7.516, 7.239, 9.41], [3.653, 4.591, 9.725], [1.251, 10.202, 0.298], [10.436, 1.374, 3.743], [13.059, 11.378, 1.218], [13.019, 4.355, 10.448], [4.64, 7.747, 0.876], [0.372, 9.184, 4.564], [2.15, 4.501, 1.543], [3.912, 1.139, 11.0], [9.871, 13.172, 6.141], [4.46, 5.333, 1.41], [10.867, 11.211, 4.936], [3.459, 3.402, 11.9], [2.874, 9.213, 1.885], [11.26, 3.25, 13.641], [11.468, 0.84, 13.317], [5.438, 12.004, 1.906], [1.938, 0.07, 11.961], [8.664, 10.397, 4.225], [0.209, 0.531, 10.256], [0.188, 2.653, 8.942], [0.47, 10.44, 8.934], [10.852, 3.449, 2.252], [8.581, 6.867, 1.414], [7.63, 10.63, 1.941], [11.383, 10.313, 13.573]], "Si": [[0.121, 13.056, 4.324], [1.531, 7.666, 3.169], [2.376, 11.61, 12.494], [9.212, 6.753, 12.958], [13.126, 0.073, 1.047], [11.886, 13.796, 11.127], [5.252, 4.628, 13.009], [2.651, 0.832, 2.103], [12.627, 4.726, 3.333], [2.277, 2.837, 3.285], [2.389, 12.967, 3.749], [1.307, 1.023, 0.194], [13.218, 6.505, 13.704], [13.267, 4.295, 12.826], [6.735, 8.37, 1.849], [3.69, 11.037, 3.28], [9.985, 0.464, 9.826], [1.51, 3.308, 13.397], [12.835, 0.99, 3.251], [0.297, 6.014, 1.998], [0.108, 2.89, 4.197]], "Te": [[9.037, 0.045, 0.108], [2.6, 3.115, 7.816], [13.207, 13.527, 6.705], [8.486, 4.585, 2.632], [10.777, 3.048, 5.942], [5.217, 0.92, 1.911], [11.567, 8.06, 10.155], [5.919, 7.901, 4.204], [11.232, 9.766, 7.087], [5.077, 7.149, 12.162], [6.082, 3.669, 5.458], [7.297, 3.051, 12.799], [2.501, 6.945, 9.483], [2.095, 9.727, 6.539], [9.241, 6.183, 6.115], [7.086, 1.744, 8.162], [4.892, 11.495, 13.105], [3.837, 13.778, 5.711], [6.216, 4.963, 9.182], [2.724, 10.211, 10.464], [10.463, 8.264, 2.589], [10.409, 4.112, 9.855], [12.321, 11.316, 11.257], [1.097, 8.023, 12.576], [9.397, 12.032, 8.697], [5.079, 12.078, 9.014], [7.962, 10.514, 11.581], [2.672, 5.909, 4.693], [6.629, 9.09, 7.839], [13.417, 5.906, 7.049], [7.396, 12.685, 5.175]]}}, "structure_relaxed_by_dft": {"cubic_cell_side_angstrom": 13.818, "positions_angstrom": {"Ga": [[12.972, 11.039, 3.543], [5.713, 13.487, 11.278], [11.447, 6.509, 4.554], [4.929, 10.299, 5.246], [9.774, 6.412, 8.825], [7.617, 7.928, 11.706], [12.55, 8.13, 5.945], [7.946, 0.701, 11.418], [11.294, 7.916, 13.032], [5.051, 5.416, 3.836], [9.11, 11.165, 13.794], [8.724, 8.798, 6.169], [3.23, 0.493, 8.675], [7.065, 12.831, 7.782], [4.285, 2.249, 4.434], [13.497, 6.853, 10.113], [9.494, 4.48, 12.431], [9.535, 1.062, 7.554], [2.284, 7.238, 6.929], [13.31, 2.406, 6.566]], "Ge": [[1.13, 12.953, 8.564], [7.495, 7.14, 9.391], [3.92, 4.546, 9.664], [1.204, 10.12, 0.148], [10.569, 1.435, 3.823], [13.114, 11.398, 1.164], [13.0, 4.464, 10.489], [4.624, 7.705, 0.944], [0.353, 9.242, 4.607], [2.114, 4.503, 1.529], [3.803, 1.164, 11.041], [9.646, 13.403, 5.428], [4.442, 5.306, 1.455], [10.847, 11.334, 4.69], [3.422, 3.449, 11.89], [2.798, 9.166, 1.822], [11.17, 3.207, 13.702], [11.429, 0.821, 13.315], [5.439, 11.998, 1.844], [1.843, 0.031, 11.94], [8.876, 10.063, 3.998], [0.14, 0.614, 10.24], [0.216, 2.773, 8.964], [0.595, 10.5, 8.76], [10.75, 3.521, 2.309], [8.555, 6.838, 1.48], [7.607, 10.569, 1.881], [11.414, 10.368, 13.515]], "Si": [[0.166, 13.023, 4.317], [1.411, 7.694, 3.157], [2.331, 11.562, 12.4], [9.206, 6.777, 13.024], [13.121, 0.086, 1.018], [11.81, 0.027, 11.091], [5.213, 4.616, 13.061], [2.671, 0.815, 2.064], [12.596, 4.737, 3.371], [2.245, 2.826, 3.252], [2.423, 12.974, 3.72], [1.304, 1.026, 0.18], [13.179, 6.489, 13.626], [13.17, 4.237, 12.862], [6.692, 8.326, 1.911], [3.672, 11.016, 3.188], [9.845, 0.462, 9.879], [1.456, 3.322, 13.376], [12.892, 0.964, 3.244], [0.242, 6.024, 1.94], [0.092, 2.883, 4.208]], "Te": [[9.006, 0.022, 0.161], [2.617, 3.197, 7.806], [13.193, 13.522, 6.691], [8.376, 4.592, 2.738], [10.738, 2.945, 6.124], [5.214, 0.924, 1.839], [11.248, 8.169, 10.178], [6.033, 7.852, 4.305], [11.098, 10.005, 7.002], [5.068, 7.136, 12.231], [5.928, 3.778, 5.601], [7.288, 3.089, 12.931], [3.566, 7.058, 9.116], [2.304, 9.829, 6.402], [9.326, 6.226, 6.163], [6.982, 1.562, 8.025], [4.872, 11.472, 13.053], [3.852, 13.811, 5.683], [6.555, 4.714, 9.273], [2.643, 10.01, 10.435], [10.55, 8.177, 2.62], [10.436, 4.015, 9.89], [12.345, 11.366, 11.21], [1.193, 7.655, 12.246], [9.192, 11.939, 9.039], [4.923, 12.123, 9.03], [7.756, 10.546, 11.606], [2.483, 5.918, 4.689], [6.746, 9.13, 7.834], [13.707, 6.381, 7.519], [7.192, 12.347, 5.179]]}}, "structure_as_vasp_had_left_it": {"cubic_cell_side_angstrom": 13.832, "positions_angstrom": {"Ga": [[12.982, 11.046, 3.544], [5.723, 13.502, 11.287], [11.461, 6.512, 4.56], [4.94, 10.324, 5.267], [9.777, 6.42, 8.829], [7.621, 7.947, 11.716], [12.561, 8.131, 5.95], [7.956, 0.695, 11.421], [11.306, 7.924, 13.051], [5.063, 5.411, 3.843], [9.12, 11.18, 13.809], [8.73, 8.802, 6.165], [3.236, 0.501, 8.695], [7.075, 12.86, 7.793], [4.305, 2.235, 4.426], [13.49, 6.854, 10.126], [9.499, 4.484, 12.441], [9.551, 1.075, 7.564], [2.281, 7.247, 6.935], [13.326, 2.408, 6.572]], "Ge": [[1.139, 12.965, 8.573], [7.499, 7.163, 9.394], [3.922, 4.556, 9.672], [1.204, 10.131, 0.151], [10.582, 1.436, 3.83], [13.128, 11.417, 1.165], [13.008, 4.463, 10.499], [4.628, 7.71, 0.949], [0.353, 9.246, 4.612], [2.118, 4.503, 1.531], [3.812, 1.169, 11.062], [9.659, 13.417, 5.443], [4.451, 5.307, 1.458], [10.856, 11.345, 4.698], [3.42, 3.457, 11.904], [2.799, 9.173, 1.828], [11.177, 3.209, 13.713], [11.438, 0.82, 13.332], [5.44, 12.009, 1.848], [1.848, 0.027, 11.956], [8.886, 10.072, 3.997], [0.145, 0.613, 10.252], [0.217, 2.774, 8.975], [0.597, 10.509, 8.772], [10.763, 3.522, 2.31], [8.561, 6.845, 1.483], [7.612, 10.58, 1.882], [11.426, 10.381, 13.531]], "Si": [[0.169, 13.038, 4.321], [1.413, 7.694, 3.162], [2.337, 11.566, 12.412], [9.209, 6.786, 13.039], [13.136, 0.092, 1.023], [11.828, 0.023, 11.107], [5.217, 4.625, 13.07], [2.669, 0.817, 2.067], [12.615, 4.736, 3.37], [2.25, 2.826, 3.258], [2.423, 12.988, 3.719], [1.304, 1.027, 0.183], [13.198, 6.488, 13.641], [13.182, 4.238, 12.876], [6.696, 8.334, 1.919], [3.671, 11.029, 3.195], [9.869, 0.458, 9.891], [1.451, 3.32, 13.39], [12.908, 0.964, 3.25], [0.245, 6.026, 1.941], [0.096, 2.883, 4.208]], "Te": [[9.01, 0.027, 0.164], [2.623, 3.2, 7.811], [13.21, 13.533, 6.697], [8.381, 4.592, 2.737], [10.753, 2.958, 6.128], [5.214, 0.928, 1.837], [11.249, 8.184, 10.189], [6.031, 7.861, 4.313], [11.105, 10.008, 7.012], [5.067, 7.148, 12.242], [5.936, 3.769, 5.612], [7.285, 3.087, 12.919], [3.585, 7.072, 9.112], [2.306, 9.84, 6.408], [9.326, 6.227, 6.163], [6.997, 1.578, 8.065], [4.881, 11.481, 13.066], [3.845, 13.82, 5.691], [6.563, 4.734, 9.278], [2.653, 10.011, 10.446], [10.564, 8.188, 2.62], [10.441, 4.017, 9.895], [12.363, 11.375, 11.22], [1.196, 7.645, 12.25], [9.209, 11.953, 9.041], [4.928, 12.14, 9.035], [7.763, 10.571, 11.614], [2.485, 5.917, 4.695], [6.756, 9.161, 7.835], [13.721, 6.377, 7.531], [7.196, 12.38, 5.182]]}}, "notes_on_the_results": {"why_null": "Values of tauc_gap_ev that aren't known to be sound are left out. Values of youngs_modulus_gpa, bulk_modulus_gpa and shear_modulus_gpa that aren't known to be sound are left out."}, "run_times": ["melt and quench on a learned NEP in LAMMPS, and an anneal on PET-MAD-S 1.6, 6 runs (100 atoms): 1,034 to 1,267 s each on 4 vCPUs (AMD EPYC).", "r²SCAN+rVV10 relaxation in our DFT code, 6 runs (100 atoms): 60 to 188 s each on 8 vCPUs (AMD EPYC).", "r²SCAN optical spectrum and HSE06 levels in our DFT code, 6 runs (100 atoms): 101 to 160 s each on 16 vCPUs (AMD EPYC, Intel Xeon)."]}